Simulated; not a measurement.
{"material": "amorphous SiO₂/largely crystalline HfO₂ with an oxide layer of 75% Lu and 25% P", "family": "dipole layers between amorphous silica and largely crystalline hafnia", "design": {"dopant": "Lu", "codopant": "P", "share": 25}, "added_cations_1e14_per_cm2": {"Lu": 5.44, "P": 1.81}, "method": "Learned potentials made this structure. NEP89 quenched the two films, and PET-MAD relaxed them, and then, with every mass set to 25 u, melted the middle of the stack at 5000 K, held it at 3200 K for 4.5 ps, cooled it to 1400 K in 9 ps and then to 100 K, and relaxed it. r²SCAN at 500 eV (PAW, Γ point, dipole correction) then relaxed it for up to 12 steps, towards 0.12 eV/Å. Atoms tagged 0 stayed where the potentials put them, and those tagged 2 moved as one body. The undoped stacks' and crystalline oxides' values were calculated beforehand in the DFT code, with the same PAW files. A threshold shift is the vacuum step of a blank, which is the same stack with a layer of HfO₂, less this stack's. In trials with P alone, no chain of bonds joined the silica to the hafnia in 3 of 16 cells. The shift of such a cell is that of two separate faces with the oxide between them, and not of a bonded gate stack.", "check_against_measurements": "This method missed its check: for six elements, differences between mean shifts were 0.32 V off, where 0.25 was allowed and predicting no change gives 0.44. That supports a large change's direction, and not its size. The other quantities are unchecked. No measured shift was compared for Lu. No measured shift was compared for P.", "limits": "There is no silicon channel, gate metal or fixed charge, and the layer was put at the interface by hand. The potentials have no explicit long-range electrostatics. PET-MAD's energies favour large dipoles more than r²SCAN's do, so it probably exaggerates differences between layers. The slab's free faces can set its gap. The melt's height is fixed by an assumed volume for each oxide, which the added thickness mostly repeats.", "note": "This is one small glass. Its step scatters from glass to glass by 0.6 to 1.2 V, depending on the layer, so only the mean of many is a prediction. A state's shares are as the DFT code divides it among the atoms, and another division would give other shares.", "zero_of_the_shifts": "The blank only adds HfO₂ to HfO₂, which should shift nothing, yet its vacuum step lies 0.26 ± 0.05 V from that of the stack with no layer, for an unknown cause. So the zero of these shifts is unsure by about that much, and those from the blank were mostly more negative than the measured ones.", "threshold_shift_of_all_cells_V": {"mean": -0.301, "standard_error": 0.088, "cells": 125, "mean_from_the_stack_with_no_layer": -0.046}, "r2SCAN": {"vacuum_step_hafnia_less_silica_eV": -1.197, "slab_gap_eV": 4.391, "highest_filled_state_shares": {"O": 0.92, "Si": 0.03, "Hf": 0.01, "Lu": 0.03, "P": 0.0}, "lowest_empty_state_shares": {"O": 0.4, "Si": 0.0, "Hf": 0.6, "Lu": 0.0, "P": 0.0}, "threshold_shift_V": -0.186, "largest_force_left_eV_per_angstrom": 0.098, "dopants": {"Lu": {"effective_coordination_number": 5.1, "oxygen_bond_angstrom": 2.202, "share_of_its_oxygens_on_Si": 0.45, "share_of_its_oxygens_on_Hf": 0.55}, "P": {"effective_coordination_number": 3.9, "oxygen_bond_angstrom": 1.535, "share_of_its_oxygens_on_Si": 0.0, "share_of_its_oxygens_on_Hf": 0.75}}, "Si_O_Si_bridges": 42, "oxygens_on_one_Si": 12, "O_O_bonds": 0}, "structure_from_the_learned_potentials": {"cell_angstrom": [10.5, 10.5, 29.0], "elements": "O O O O O O O O Si O Si O O O Si O Si O O Si O Si O O Si Si Si O O O Si O O O Si O Si O O O Si O O O O O O O O Si Si Si Si O Si O O O O Si O O Si O Si O Si O O O Si Si Hf O O Hf Hf O O O O Hf O O O O O Hf O Hf O O O O Hf O O Hf O Hf O Hf O O O O O O Hf O O O O Hf Hf Hf O Hf O O Hf O O O Hf O Hf O O O Hf Hf O O Hf O Hf O O O Hf O Hf O Lu Lu O O O Lu Lu O O O O O P Lu O P O Lu O O O O", "tags": "0010101011011011001010000001111001010101011010001010001011110011101010112121222212122121111211212112121222112222121121221121221221221121111212111111111111111111111111", "positions_angstrom": [[5.346, 7.885, 5.335], [6.791, 5.822, 5.735], [6.828, 0.427, 10.509], [0.037, 2.566, 6.551], [6.28, 0.278, 15.913], [3.437, 4.273, 7.97], [2.868, 7.221, 15.318], [1.665, 0.792, 5.582], [1.741, 5.972, 12.614], [8.005, 4.045, 14.47], [1.586, 2.216, 6.345], [7.315, 4.848, 9.779], [0.05, 10.498, 12.388], [2.336, 8.826, 7.081], [7.526, 10.099, 9.196], [1.632, 3.38, 9.7], [7.77, 0.373, 6.183], [4.191, 5.452, 5.711], [6.892, 3.691, 12.159], [1.474, 7.513, 7.557], [4.886, 1.074, 12.036], [8.383, 5.905, 6.005], [7.542, 0.557, 7.779], [5.347, 9.317, 7.531], [9.937, 8.491, 5.795], [5.214, 8.133, 8.646], [2.143, 9.734, 5.72], [0.953, 4.901, 11.689], [2.177, 9.508, 13.553], [4.04, 8.11, 9.747], [3.74, 3.919, 13.612], [5.153, 6.782, 7.73], [8.458, 3.424, 7.87], [3.777, 3.399, 12.089], [2.932, 2.97, 8.784], [2.323, 1.203, 11.838], [5.375, 6.476, 6.133], [9.025, 10.148, 9.764], [8.534, 5.994, 7.63], [2.575, 7.044, 11.656], [9.028, 3.075, 6.372], [5.207, 4.511, 14.079], [9.969, 4.826, 9.488], [8.937, 9.77, 5.884], [1.641, 7.308, 9.155], [9.098, 7.178, 5.258], [3.725, 9.862, 5.279], [1.899, 6.135, 6.778], [1.956, 9.389, 10.865], [8.52, 4.809, 8.74], [6.041, 10.483, 11.899], [2.922, 4.879, 6.539], [5.168, 9.394, 5.902], [10.449, 7.977, 7.249], [7.02, 0.912, 14.663], [0.84, 8.941, 5.016], [5.465, 9.03, 11.981], [2.986, 2.876, 14.548], [2.79, 4.453, 16.604], [0.346, 3.921, 10.492], [6.382, 10.398, 5.469], [2.355, 1.893, 7.731], [1.61, 10.278, 12.224], [3.918, 2.219, 9.816], [6.584, 3.661, 13.761], [8.192, 1.866, 5.675], [3.699, 1.937, 11.42], [2.261, 3.598, 5.747], [5.857, 6.04, 11.576], [8.988, 4.465, 5.52], [2.509, 8.018, 10.301], [7.156, 5.151, 11.375], [4.012, 2.484, 23.559], [3.016, 5.388, 13.423], [2.723, 4.237, 23.929], [5.667, 7.575, 18.776], [1.346, 4.236, 22.459], [0.224, 9.486, 22.163], [8.004, 5.979, 21.969], [7.998, 9.481, 21.968], [7.576, 2.291, 17.858], [4.008, 9.484, 23.56], [7.632, 6.805, 15.729], [5.477, 5.985, 22.162], [5.162, 7.734, 23.98], [9.384, 4.17, 19.783], [2.75, 9.484, 21.977], [4.624, 4.537, 17.374], [2.137, 4.182, 20.23], [1.664, 2.67, 16.106], [6.116, 2.226, 14.287], [7.968, 7.733, 23.921], [10.281, 2.236, 17.206], [6.852, 4.234, 20.356], [1.345, 7.737, 22.461], [0.556, 8.023, 16.317], [2.717, 0.734, 23.931], [2.909, 9.593, 19.914], [1.48, 7.816, 20.299], [4.014, 5.984, 23.557], [9.496, 1.108, 19.884], [6.597, 4.236, 22.454], [6.82, 7.578, 20.382], [10.409, 7.737, 23.984], [5.164, 4.235, 23.982], [2.72, 7.737, 23.933], [0.266, 3.905, 15.25], [1.48, 0.682, 15.887], [9.257, 9.484, 23.552], [2.754, 5.988, 21.976], [0.226, 2.487, 22.163], [5.473, 9.486, 22.164], [2.052, 2.14, 18.11], [9.259, 2.485, 23.553], [8.722, 2.971, 16.307], [1.893, 9.337, 15.526], [5.16, 0.736, 23.984], [3.098, 2.367, 19.738], [7.967, 0.737, 23.917], [10.407, 0.735, 23.981], [0.383, 0.808, 18.522], [1.738, 9.602, 18.284], [7.97, 4.238, 23.93], [3.964, 7.911, 19.723], [6.59, 0.736, 22.452], [8.001, 2.493, 21.969], [0.361, 8.038, 18.404], [0.229, 5.987, 22.168], [10.411, 4.234, 23.983], [4.158, 0.542, 19.477], [1.343, 0.736, 22.459], [9.258, 5.983, 23.555], [8.509, 1.437, 15.03], [9.326, 7.448, 19.522], [6.593, 7.736, 22.451], [4.422, 5.544, 19.028], [2.632, 6.075, 19.792], [5.197, 7.804, 14.603], [1.657, 0.811, 20.309], [2.752, 2.482, 21.977], [8.283, 5.751, 19.945], [5.474, 2.486, 22.164], [8.1, 2.583, 19.856], [1.452, 6.286, 18.152], [8.153, 9.57, 19.754], [1.211, 5.933, 15.958], [4.629, 2.829, 18.335], [0.633, 6.299, 13.729], [8.916, 4.985, 16.971], [9.019, 0.895, 11.454], [9.692, 4.629, 13.268], [4.799, 6.898, 16.906], [9.923, 2.923, 11.386], [8.512, 5.716, 12.013], [6.446, 9.305, 18.376], [7.215, 0.264, 13.07], [4.252, 7.777, 15.763], [5.87, 0.849, 17.972], [6.7, 8.628, 9.277], [7.579, 5.731, 16.717], [7.175, 6.213, 18.192], [4.723, 7.274, 12.638], [9.678, 9.706, 18.192], [6.502, 4.582, 16.536], [3.827, 9.174, 16.299], [6.861, 0.869, 20.201]]}, "structure_after_r2SCAN": {"cell_angstrom": [10.5, 10.5, 29.0], "elements": "O O O O O O O O Si O Si O O O Si O Si O O Si O Si O O Si Si Si O O O Si O O O Si O Si O O O Si O O O O O O O O Si Si Si Si O Si O O O O Si O O Si O Si O Si O O O Si Si Hf O O Hf Hf O O O O Hf O O O O O Hf O Hf O O O O Hf O O Hf O Hf O Hf O O O O O O Hf O O O O Hf Hf Hf O Hf O O Hf O O O Hf O Hf O O O Hf Hf O O Hf O Hf O O O Hf O Hf O Lu Lu O O O Lu Lu O O O O O P Lu O P O Lu O O O O", "tags": "0010101011011011001010000001111001010101011010001010001011110011101010112121222212122121111211212112121222112222121121221121221221221121111212111111111111111111111111", "positions_angstrom": [[5.346, 7.885, 5.335], [6.791, 5.822, 5.735], [6.808, 0.54, 10.438], [0.037, 2.566, 6.551], [6.534, 0.488, 15.855], [3.437, 4.273, 7.97], [3.12, 7.484, 15.094], [1.665, 0.792, 5.582], [1.77, 6.131, 12.522], [8.073, 4.278, 14.33], [1.586, 2.216, 6.345], [7.285, 4.89, 9.728], [0.139, 10.658, 12.318], [2.336, 8.826, 7.081], [7.522, 10.129, 9.203], [1.639, 3.372, 9.703], [7.77, 0.373, 6.183], [4.191, 5.452, 5.711], [6.864, 3.872, 12.085], [1.474, 7.513, 7.557], [4.98, 1.321, 12.074], [8.383, 5.905, 6.005], [7.542, 0.557, 7.779], [5.347, 9.317, 7.531], [9.937, 8.491, 5.795], [5.214, 8.133, 8.646], [2.143, 9.734, 5.72], [1.018, 5.056, 11.579], [2.321, 9.7, 13.423], [4.035, 8.169, 9.725], [3.814, 4.094, 13.494], [5.153, 6.782, 7.73], [8.458, 3.424, 7.87], [3.844, 3.619, 11.952], [2.932, 2.97, 8.784], [2.402, 1.379, 11.774], [5.375, 6.476, 6.133], [9.014, 10.193, 9.795], [8.534, 5.994, 7.63], [2.585, 7.225, 11.622], [9.028, 3.075, 6.372], [5.255, 4.696, 14.034], [9.98, 4.842, 9.453], [8.937, 9.77, 5.884], [1.635, 7.358, 9.159], [9.098, 7.178, 5.258], [3.725, 9.862, 5.279], [1.899, 6.135, 6.778], [1.994, 9.562, 10.745], [8.52, 4.809, 8.74], [6.06, 10.668, 11.856], [2.922, 4.879, 6.539], [5.168, 9.394, 5.902], [10.449, 7.977, 7.249], [7.191, 1.127, 14.574], [0.84, 8.941, 5.016], [5.407, 9.251, 11.887], [3.14, 2.962, 14.38], [2.988, 4.717, 16.353], [0.387, 3.994, 10.471], [6.382, 10.398, 5.469], [2.355, 1.893, 7.731], [1.696, 10.449, 12.118], [3.984, 2.266, 9.772], [6.641, 3.855, 13.688], [8.192, 1.866, 5.675], [3.783, 2.108, 11.384], [2.261, 3.598, 5.747], [5.852, 6.237, 11.464], [8.988, 4.465, 5.52], [2.504, 8.149, 10.248], [7.135, 5.316, 11.292], [4.391, 2.841, 23.349], [3.0, 5.514, 13.374], [3.102, 4.594, 23.719], [5.998, 7.913, 18.556], [1.726, 4.593, 22.249], [0.604, 9.843, 21.952], [8.383, 6.336, 21.758], [8.378, 9.838, 21.758], [7.837, 2.651, 17.679], [4.388, 9.841, 23.35], [7.853, 7.11, 15.463], [5.857, 6.342, 21.951], [5.542, 8.091, 23.77], [9.714, 4.532, 19.495], [3.13, 9.841, 21.766], [4.837, 4.868, 17.117], [2.445, 4.528, 20.035], [1.837, 2.93, 15.928], [6.234, 2.421, 14.254], [8.348, 8.09, 23.71], [10.494, 2.527, 17.05], [7.206, 4.585, 20.146], [1.725, 8.094, 22.251], [0.791, 8.274, 16.155], [3.097, 1.091, 23.72], [3.236, 9.921, 19.703], [1.828, 8.169, 20.1], [4.394, 6.341, 23.347], [9.818, 1.429, 19.68], [6.977, 4.592, 22.244], [7.147, 7.904, 20.164], [10.788, 8.094, 23.774], [5.544, 4.592, 23.771], [3.1, 8.094, 23.722], [0.418, 4.118, 15.047], [1.613, 0.928, 15.78], [9.636, 9.841, 23.342], [3.133, 6.345, 21.765], [0.606, 2.843, 21.953], [5.852, 9.843, 21.954], [2.308, 2.466, 17.907], [9.638, 2.842, 23.342], [8.959, 3.259, 16.106], [2.094, 9.61, 15.403], [5.54, 1.092, 23.773], [3.375, 2.71, 19.52], [8.346, 1.094, 23.707], [10.786, 1.092, 23.771], [0.689, 1.103, 18.313], [2.058, 9.901, 18.066], [8.349, 4.594, 23.72], [4.292, 8.246, 19.491], [6.969, 1.093, 22.241], [8.38, 2.85, 21.758], [0.679, 8.345, 18.242], [0.609, 6.344, 21.958], [10.791, 4.59, 23.773], [4.457, 0.897, 19.295], [1.723, 1.093, 22.249], [9.638, 6.34, 23.344], [8.685, 1.712, 14.83], [9.673, 7.792, 19.395], [6.972, 8.093, 22.241], [4.71, 5.842, 18.796], [2.966, 6.414, 19.589], [5.445, 8.114, 14.436], [1.98, 1.139, 20.097], [3.132, 2.839, 21.767], [8.606, 6.1, 19.73], [5.854, 2.843, 21.953], [8.463, 2.936, 19.649], [1.773, 6.601, 17.963], [8.476, 9.899, 19.547], [1.406, 6.188, 15.779], [4.875, 3.175, 18.103], [0.662, 6.526, 13.602], [9.201, 5.317, 16.668], [9.036, 0.995, 11.453], [9.74, 4.84, 13.135], [5.032, 7.204, 16.722], [9.962, 3.061, 11.426], [8.51, 5.884, 11.877], [6.744, 9.648, 18.217], [7.283, 0.43, 12.994], [4.481, 8.077, 15.579], [6.155, 1.212, 17.875], [6.701, 8.656, 9.284], [7.853, 6.065, 16.482], [7.552, 6.611, 17.954], [4.733, 7.477, 12.568], [9.99, 10.002, 17.997], [6.75, 4.936, 16.404], [4.044, 9.46, 16.114], [7.188, 1.229, 19.998]]}, "run_times": ["melt and quench of 2 cells with the learned potential PET-MAD, 64 runs (166 atoms): 4,031 to 7,036 s each on 4 vCPUs (AMD EPYC).", "r²SCAN relaxation, 126 runs (166 atoms): 109 to 1,159 s each on 16 vCPUs (AMD EPYC, Intel Xeon).", "HSE06 single point, 4 runs (166 atoms): 487 to 1,197 s each on 16 vCPUs (AMD EPYC, Intel Xeon)."]}